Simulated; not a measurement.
{"formula": "LiNbO3", "space_group": "R3c", "property": "relaxed structure and ground state", "method": {"name": "SCAN", "program": "VASP 6.6.1", "in_general": "The crystal is relaxed with density functional theory in VASP, a plane-wave PAW code, using SCAN, a meta-GGA functional, with spin. DFT starts from a learned potential's guess (PET-MAD or PET-OMat) where that lies near the starting structure, and from the starting structure too where the guess goes far. A few collinear magnetic orders are tried wherever a moment survives, and the relaxation keeps the starting symmetry unless such an order lowers it. All this is at 0 K, for perfectly ordered crystals, without zero-point energy, spin–orbit coupling, a Hubbard U or long-range dispersion forces. VASP gives the energies, forces and stresses, and our own optimiser moves the atoms and the cell, with the stress corrected for the finite cutoff."}, "values": {"volume_Å3_per_atom": 10.52, "density_g_per_cm3": 4.67, "formation_energy_eV_per_atom": -2.826, "band_gap_eV": 4.02, "least_direct_gap_eV": 4.1, "magnetic_order": "none"}, "structure": {"cell": {"a": 5.126, "c": 13.871}, "sites": [["Li", "6a", 0, 0, 0], ["Nb", "6a", 0, 0, 0.2177], ["O", "18b", 0.0441, 0.3439, 0.2804]], "relaxed_in": "SCAN", "starting_structure": "a measured one from the Crystallography Open Database", "before_relaxation": {"space_group": "R3c", "cell": {"a": 5.151, "c": 13.865}, "sites": [["Li", "6a", 0, 0, 0], ["Nb", "6a", 0, 0, 0.2171], ["O", "18b", 0.0478, 0.3428, 0.2812]]}}, "measured": ["Measured at 300 K: a = 5.151 Å and c = 13.865 Å (Boysen and Altorfer, Acta Crystallographica B, 1994; COD 2101175). The relaxed volume is 0.9% smaller. In the measured cell, the relaxed fractional coordinates put every atom within 0.03 Å of its measured place."], "notes_on_the_results": {"notes": ["Relaxed LiNbO₃: space group R3c, 10 atoms in the primitive cell, 10.52 Å³ per atom, 4.67 g/cm³", "Neighbours: Li has 6 O (3 at 2.04 and 3 at 2.23 Å) [LiO₆ octahedron, angles 75 to 108°]. Nb has 6 O (3 at 1.88 and 3 at 2.14 Å) [NbO₆ octahedron, uneven bonds, angles 79 to 100°]. O has 2 Nb at 1.88 and 2.14 Å and 2 Li at 2.04 and 2.23 Å. The shortest Li–Nb distance is 3.02 Å, Li–Li 3.76 Å and Nb–Nb 3.76 Å.", "Formation energy: −2.826 eV per atom, from bcc Li (space group Im-3m), bcc Nb (space group Im-3m) and O₂ molecules.", "Magnetism: no moments survive from a start with parallel spins.", "Band gap (SCAN): 4.02 eV, indirect, from a point near k = (0, 0, 0.43) to a point near k = (0.25, 0.38, 1). The least direct gap is 4.10 eV, at Γ. Here k is in the reciprocal axes of the conventional cell."]}, "run_times": {"this_calculation": ["VASP, SCAN single point, 2 runs (10 atoms): 4.0 min (6×6×6 k-mesh) and 9.1 min (4×4×4 k-mesh, spin-polarised, light settings) on 4 vCPUs.", "The learned potential PET-OMat, finite-difference Hessian to precondition DFT's relaxation (10 atoms): 12 s on 4 vCPUs (Intel Xeon).", "VASP, SCAN relaxation (10 atoms, 4×4×4 k-mesh, 3 steps): 4.5 min on 4 vCPUs (Intel Xeon).", "VASP, SCAN single point with band energies (10 atoms, 108 k-points, bands at 96 k-points): 6.3 min on 4 vCPUs (Intel Xeon).", "Together these used 96 vCPU-minutes."]}}